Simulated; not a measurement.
{"film": "amorphous In–Si–Zn oxide (In:Si:Zn = 3:1:2)", "defect": "one added H", "series": "Added H atoms in amorphous In–Si–Zn oxide (In:Si:Zn = 3:1:2), from site to site", "method": "Plane-wave PAW DFT in our DFT code, at the one k-point (¼, ¼, ¼) and at the film's own fixed lattice. r²SCAN found the structures, with the middle of a smooth cutoff at 330 eV in the searches and then at 540 eV. HSE06, DD-PBE0 and HISS are single points at those structures, at 510 eV. DD-PBE0 has 1/ε∞ = 0.282 of exact exchange, by the film's calculated ε∞, and HISS is a double range-separated hybrid. An even number of electrons was relaxed without spin, and then tested for a lower magnetic state in r²SCAN, but in the hybrids only at saddles with a narrow gap. \"HSE06, relaxed\" is no single point, but has each structure converged again in HSE06. At each charge DFT relaxed starting structures about the site, and for a full shell that stayed there a learned potential proposed more. The lowest form at the site was taken, which needn't be the lowest in the cell. Where hops were searched, it then settled, step by step, into any lower minimum that it reaches with its electrons kept, either over less than 0.2 eV or, if that minimum is no hop away, by a way no higher than its lowest hop. Values are for the settled form unless they say otherwise. H was searched throughout one sphere, of radius 3.5 Å about an O, so its forms lie at different places. At +1 it's a hydroxyl. At −1 it was searched as H⁻ on metal, and separately as a hydroxyl beside two electrons that metals trap within 4.2 Å of the H, and a level takes the lower of those in each method unless it says otherwise. That second search mostly began by drawing two metals together as the O between them made way, or by making room for a lone pair on any Sn, Sb or Ge. It had no learned potential, hops or settling, so how fast its form arises is unknown, and charge 0 wasn't started from it. A hop moves an O or H by over 1.5 Å to another site, or changes what an H is bonded to. It keeps any trapped electrons at every minimum and saddle on its way, and in r²SCAN has a barrier back of at least 0.15 eV. Its barrier is r²SCAN's highest saddle over the start, with no zero-point energy or correction for images. Where it has several, those within 0.1 eV of that one were tested too, and some lower ones, as where its prefactor is large. Its rate adds the waiting time over any of them that lengthens the wait by a quarter or more in some method. An untested one may still be the slowest. A rate is along that one way, and counts no time in any minimum but the start. A hop's end may fall further. A single hop may be undone, so these aren't the activation energies of diffusion. Climbing-image nudged elastic bands (NEBs) ran towards the likeliest neighbouring minima. A saddle was sought at each hump, and any that converged was relaxed down both sides, until saddles, or NEBs with no hump, joined the two ends, or a few rounds had run. The lowest hops found are given, with each sort of end in turn. Rates are from harmonic transition-state theory with quantum modes and no thermal expansion, times Skodje and Truhlar's tunnelling factor for a parabolic barrier. A prefactor is one saddle's rate divided by exp(−barrier/kT), so it includes the zero-point energy, which the barrier leaves out. Every method's rate has r²SCAN's prefactor, in which any other mode within 15 cm⁻¹ of zero counts as 15. The modes are the whole cell's, at the lower cutoff. Structures and charges are r²SCAN's. A metal counts as bonded to O and to H within 2.65 and 2.45 Å for In, 2.15 and 1.95 Å for Si and 2.5 and 2.25 Å for Zn. A bond to O is broken or made if it passes that by 0.15 Å on both sides. Coordinates are in Å from the O, the vacant site, the H or the middle of two H.", "film's_making": "The film is modelled by 6 cubic and periodic cells of 145 atoms, with no surface and no hydrogen of their own. They're fully oxidised (In at +3, Si at +4, Zn at +2), so no cation dopes them, and they have no carriers. A learned potential cooled each from a melt, at 30 K/ps from 1,900 to 700 K, at no pressure. Its cations began mixed at random, and cells so small can't show whether they would separate. r²SCAN relaxed the cells to zero pressure, though a cube keeps a shear stress, mostly of 1 to 2 GPa, and aged them: it put a vacancy (neutral, and +2) or a proton at each O, or a hydride beside each metal atom, relaxed, undid that and relaxed again, and kept forms that were over 0.04 eV lower with no O–O or metal–metal bond. A wider search can still find lower ones. A sputtered or ALD film isn't made so, and its structure may differ.", "known_errors": "A random sample of defects was repeated, across some tens of amorphous oxides of In or Sn with various other cations. At the same structures, 55 r²SCAN barriers differed in VASP by 0.04 eV (root mean square; 5% of their mean). Against the RPA at the same structures, 227 barriers differed by 14% of their mean in r²SCAN, 8% in HSE06, 7% in DD-PBE0 and 18% in HISS (root mean squares). On average r²SCAN's were 7% lower, and HISS's 7% higher. The following tests are of the same methods in amorphous In–Ga–Zn oxides, and not in this film. At 34 sites r²SCAN's search was repeated with twice the effort and another seed. Of their 50 lowest barriers, 37 stayed within 0.05 eV. The rest moved by a median of 24%, and three several-fold, mostly as the defect began in another form. At the full cutoff and with opposite finite differences, 12 hops' r²SCAN prefactors moved by 0.08 of a decade (root mean square; 20%), but the harmonic approximation itself wasn't tested. Converged again in cells eight times as large, in r²SCAN at the lower cutoff, 61 barriers moved by 0.10 eV (root mean square; 12% of their mean), and most where the defect rearranges the film widely. Nine more had saddles whose filled level lay over r²SCAN's conduction edge or within 0.3 eV of it, and at least four of those ionised. Even with their electrons kept at the defect, the nine fell by 25% on average (17% in HSE06 at those structures), and two by over 75%. ", "lab_check": "Nothing that this method gives for defects in this film has been checked against measurements. Against six measured amorphous oxides with Sn or Mg, HSE06's gaps were on average 31% too narrow, and HISS's and DD-PBE0's 12 and 15% off (root mean squares). What follows is of the same method in oxides of In, Ga and Zn alone. We found no measurement of single hops in a film, or of H⁻'s, so only H⁺'s long-range diffusion was tested. For H⁺ in crystalline In₂O₃, HSE06's diffusivity at 450 °C was 6 times the measured one, within our bar of 30 times, but its activation energy was 44% (0.21 eV) too high, which misses our bar of 25%. In amorphous InGaZnO₄, HSE06's diffusivity (a geometric mean of eight cells) was off from four measured ones by a factor of 12 (from the logarithms' root mean square), within the bar of 30, being about 12 times too low at 100 °C and 19 times too high at 400. Its activation energy was 54% (0.44 eV) over the slope through those four, which misses the bar of 25%, and the other methods' were 46 to 68% over. The search was widened after the first comparison, in which HSE06 had a factor of 14 and 61%. The four are from one study, by way of a later paper's figure, of films rich in H whose ratio we took to be 1:1:1, and don't lie on one line: deuterium's slope up to 200 °C is 0.89 eV, and H's from 300 °C is 1.29. In crystalline ZnO, where we set no bar as measured slopes disagree, HSE06's diffusivity at 300 °C was about 85 times two measured ones, which traps may lower. Models of films' anneals and transistors' drift that were built on like calculations have missed their tests against measurements.", "cell": {"atoms": "In30 Si10 Zn20 O85", "side_Å": 12.18, "film's_density_g/cm³": 5.81}, "site": "cell 1, site 87, an O that was chosen at random, apart from its cell's others", "charges": [{"charge": "+1", "start": {"hydrogen_is": "a hydroxyl", "hydrogen": [{"nearest_O_Å": 0.969, "next_O_Å": 2.4, "between_those_O_Å": 2.7, "nearest_O's_metals": "In at 2.13 Å (5 O), In at 2.16 Å (5 O), In at 2.36 Å (6 O)", "Bader_charge_e": 0.58}]}, "search": "15 relaxations at neighbouring places, 61 NEBs and 67 saddles", "hops": [{"hop": "the proton moves to another O", "saddles_on_the_way": 2, "H_moves_Å": [1.6], "film's_change": {"furthest_move": "Zn by 0.64 Å", "move_over_0.5_Å": "1 Zn", "bonds_broken": "1 Zn–O", "bonds_made": "1 In–O and 2 Zn–O"}, "saddle": {"its_unstable_mode_moves_most": "H", "hydrogen": [{"nearest_O_Å": 1.141, "next_O_Å": 1.32, "between_those_O_Å": 2.37, "nearest_O's_metals": "In at 2.09 Å (5 O), In at 2.11 Å (5 O), In at 2.29 Å (6 O)", "Bader_charge_e": 0.6}], "atoms_within_3.5_Å_of_the_moving_H_xyz": "H 0.00 0.00 0.00; O -0.85 0.15 -0.74; O 0.62 -0.78 0.87; In -0.58 -2.09 -0.43; In -2.06 0.54 0.94; In 2.43 -0.52 -0.36; O -0.55 1.93 1.55; O 1.37 -1.87 -1.55; Zn 0.33 -0.40 2.77; O 2.62 1.54 0.34; O -2.51 -1.72 0.51; In -1.37 0.90 -2.62; O 1.98 0.82 -2.52; O -1.93 -0.32 2.85; In 1.03 3.21 0.83", "imaginary_wavenumber_cm⁻¹": 831}, "end": {"hydrogen_is": "a hydroxyl", "hydrogen": [{"nearest_O_Å": 0.979, "next_O_Å": 2.03, "between_those_O_Å": 2.62, "nearest_O's_metals": "Zn at 2.00 Å (4 O), In at 2.32 Å (6 O), In at 2.34 Å (6 O)", "Bader_charge_e": 0.58}]}, "end_over_the_start_eV": {"r²SCAN": -0.16, "HSE06": -0.18, "DD-PBE0": -0.18, "HISS": -0.14, "HSE06, relaxed": -0.18}, "barrier_eV": {"r²SCAN": 0.31, "HSE06": 0.32, "DD-PBE0": 0.35, "HISS": 0.45, "HSE06, relaxed": 0.32}, "barrier's_range_across_methods": {"eV": 0.14, "percent_of_their_mean": 40}, "zero-point_change_eV": -0.13, "rates": {"100 °C": {"prefactor_THz": 810.0, "log10_of_the_rate_per_second": {"r²SCAN": 10.7, "HSE06": 10.6, "DD-PBE0": 10.2, "HISS": 8.9, "HSE06, relaxed": 10.5}, "range_in_decades": 1.9, "H's_rate_over_D's": 4.0}, "250 °C": {"prefactor_THz": 240.0, "log10_of_the_rate_per_second": {"r²SCAN": 11.4, "HSE06": 11.3, "DD-PBE0": 11.0, "HISS": 10.1, "HSE06, relaxed": 11.3}, "range_in_decades": 1.3, "H's_rate_over_D's": 2.8}, "400 °C": {"prefactor_THz": 130.0, "log10_of_the_rate_per_second": {"r²SCAN": 11.8, "HSE06": 11.7, "DD-PBE0": 11.5, "HISS": 10.8, "HSE06, relaxed": 11.7}, "range_in_decades": 1.0, "H's_rate_over_D's": 2.3}}}, {"hop": "the proton moves to another O", "saddles_on_the_way": 3, "H_moves_Å": [1.58], "film's_change": {"furthest_move": "O by 0.76 Å", "move_over_0.5_Å": "1 O and 2 Zn", "bonds_broken": "4 Zn–O", "bonds_made": "4 Zn–O"}, "saddle": {"its_unstable_mode_moves_most": "H", "hydrogen": [{"nearest_O_Å": 1.242, "next_O_Å": 1.27, "between_those_O_Å": 2.5, "nearest_O's_metals": "In at 2.07 Å (5 O), In at 2.13 Å (5 O), In at 2.56 Å (6 O)", "Bader_charge_e": 0.61}], "atoms_within_3.5_Å_of_the_moving_H_xyz": "H 0.00 0.00 0.00; O -0.73 -1.00 0.06; O 0.62 1.10 -0.16; In -1.60 -0.65 -1.78; Zn -0.74 2.41 -0.76; In 0.95 1.61 1.89; O 1.92 -0.77 -1.68; O -0.54 0.32 2.68; O -2.34 1.30 -0.88; In -1.94 -0.99 1.81; O 2.58 0.00 1.32; In 2.82 0.90 -0.64; In 2.22 -2.06 0.67; O 0.57 -2.56 1.94; O -0.75 0.60 -3.20; O -0.49 3.19 1.20", "imaginary_wavenumber_cm⁻¹": 1163}, "end": {"hydrogen_is": "a hydroxyl", "hydrogen": [{"nearest_O_Å": 0.976, "next_O_Å": 2.2, "between_those_O_Å": 2.69, "nearest_O's_metals": "Zn at 2.02 Å (4 O), In at 2.18 Å (6 O), In at 2.30 Å (6 O)", "Bader_charge_e": 0.59}]}, "end_over_the_start_eV": {"r²SCAN": 0.08, "HSE06": 0.1, "DD-PBE0": 0.1, "HISS": 0.11, "HSE06, relaxed": 0.11}, "barrier_eV": {"r²SCAN": 0.57, "HSE06": 0.68, "DD-PBE0": 0.71, "HISS": 0.85, "HSE06, relaxed": 0.67}, "barrier's_range_across_methods": {"eV": 0.28, "percent_of_their_mean": 41}, "zero-point_change_eV": -0.16, "rates": {"100 °C": {"prefactor_THz": 18000.0, "log10_of_the_rate_per_second": {"r²SCAN": 8.6, "HSE06": 7.1, "DD-PBE0": 6.6, "HISS": 4.8, "HSE06, relaxed": 7.2}, "range_in_decades": 3.8, "H's_rate_over_D's": 6.5}, "250 °C": {"prefactor_THz": 3200.0, "log10_of_the_rate_per_second": {"r²SCAN": 10.0, "HSE06": 9.0, "DD-PBE0": 8.6, "HISS": 7.3, "HSE06, relaxed": 9.0}, "range_in_decades": 2.7, "H's_rate_over_D's": 3.5}, "400 °C": {"prefactor_THz": 1400.0, "log10_of_the_rate_per_second": {"r²SCAN": 10.9, "HSE06": 10.1, "DD-PBE0": 9.8, "HISS": 8.8, "HSE06, relaxed": 10.1}, "range_in_decades": 2.1, "H's_rate_over_D's": 2.6}}, "notes": ["Its prefactor is unusually large, as the modes are much softer at the saddle. The harmonic rate may be too high, or another of its saddles may limit it."]}, {"hop": "the proton moves to another O", "saddles_on_the_way": 3, "H_moves_Å": [1.64], "film's_change": {"furthest_move": "Zn by 0.65 Å", "move_over_0.5_Å": "2 Zn", "bonds_broken": "2 Zn–O", "bonds_made": "4 Zn–O"}, "saddle": {"its_unstable_mode_moves_most": "H", "hydrogen": [{"nearest_O_Å": 1.257, "next_O_Å": 1.28, "between_those_O_Å": 2.52, "nearest_O's_metals": "In at 2.26 Å (5 O), In at 2.28 Å (6 O), In at 2.30 Å (6 O)", "Bader_charge_e": 0.59}], "atoms_within_3.5_Å_of_the_moving_H_xyz": "H 0.00 0.00 0.00; O 1.02 0.19 -0.71; O -1.09 -0.35 0.56; In -2.11 0.23 -1.15; In 1.81 -1.24 1.45; O 0.87 -2.51 0.06; In 1.06 -1.74 -1.92; O -1.20 -1.40 -2.13; O 2.10 0.87 1.99; In -1.06 -2.63 1.12; In 2.46 1.81 0.06; In 0.80 1.51 -2.54; O 0.75 2.95 0.41; O 0.08 -1.65 2.63; O -1.27 1.57 -2.50; In -2.25 -0.12 2.43; O -2.71 2.18 -0.16", "imaginary_wavenumber_cm⁻¹": 1303}, "end": {"hydrogen_is": "a hydroxyl", "hydrogen": [{"nearest_O_Å": 0.979, "next_O_Å": 2.21, "between_those_O_Å": 3.14, "nearest_O's_metals": "In at 2.23 Å (5 O), In at 2.32 Å (6 O), In at 2.35 Å (6 O)", "Bader_charge_e": 0.58}]}, "end_over_the_start_eV": {"r²SCAN": 0.22, "HSE06": 0.25, "DD-PBE0": 0.26, "HISS": 0.31, "HSE06, relaxed": 0.26}, "barrier_eV": {"r²SCAN": 0.65, "HSE06": 0.73, "DD-PBE0": 0.77, "HISS": 0.88, "HSE06, relaxed": 0.74}, "barrier's_range_across_methods": {"eV": 0.23, "percent_of_their_mean": 31}, "zero-point_change_eV": -0.16, "rates": {"100 °C": {"prefactor_THz": 5300.0, "log10_of_the_rate_per_second": {"r²SCAN": 6.9, "HSE06": 5.8, "DD-PBE0": 5.3, "HISS": 3.8, "HSE06, relaxed": 5.7}, "range_in_decades": 3.1, "H's_rate_over_D's": 7.8}, "250 °C": {"prefactor_THz": 790.0, "log10_of_the_rate_per_second": {"r²SCAN": 8.6, "HSE06": 7.8, "DD-PBE0": 7.5, "HISS": 6.4, "HSE06, relaxed": 7.7}, "range_in_decades": 2.2, "H's_rate_over_D's": 3.8}, "400 °C": {"prefactor_THz": 330.0, "log10_of_the_rate_per_second": {"r²SCAN": 9.6, "HSE06": 9.0, "DD-PBE0": 8.8, "HISS": 7.9, "HSE06, relaxed": 8.9}, "range_in_decades": 1.7, "H's_rate_over_D's": 2.8}}}]}, {"charge": "−1", "start": {"hydrogen_is": "H on metal", "hydrogen": [{"nearest_O_Å": 2.341, "its_metals": "Zn at 1.66 Å (4 O), In at 1.99 Å (5 O)", "Bader_charge_e": -0.47}]}, "search": "41 relaxations at neighbouring places, 20 NEBs and 22 saddles", "ionising": "It can give electrons to the conduction band, as it becomes a hydroxyl. In r²SCAN the lowest such way found has its top 0.83 eV over the start. That is only an upper bound, and has no rate, since the band lies well over its true edge at this k-point.", "hops": [{"hop": "H moves among the metals", "saddles_on_the_way": 3, "H_moves_Å": [3.88], "film's_change": {"furthest_move": "O by 1.31 Å", "move_over_0.5_Å": "6 O", "bonds_broken": "5 In–O and 3 Zn–O", "bonds_made": "3 In–O and 3 Zn–O"}, "saddle": {"its_unstable_mode_moves_most": "H", "hydrogen": [{"nearest_O_Å": 2.337, "its_metals": "Zn at 1.75 Å (4 O), In at 2.12 Å (5 O)", "Bader_charge_e": -0.45}], "atoms_within_3.5_Å_of_the_moving_H_xyz": "H 0.00 0.00 0.00; Zn -0.40 1.59 -0.63; In 0.98 0.69 1.74; O 1.71 1.59 -0.08; O -2.18 0.60 -0.85; In -1.33 -1.32 -1.60; O -1.10 -2.32 0.13; O -0.50 -0.54 2.69; O -0.39 2.42 1.34; O 1.89 -1.38 -1.66; O 2.64 -0.81 1.31; In 3.02 0.14 -0.68; In -1.98 -1.84 1.89; O -0.61 -0.26 -3.27", "imaginary_wavenumber_cm⁻¹": 78}, "end": {"hydrogen_is": "H on metal", "hydrogen": [{"nearest_O_Å": 2.463, "its_metals": "In at 1.74 Å (5 O)", "Bader_charge_e": -0.36}]}, "end_over_the_start_eV": {"r²SCAN": 0.14, "HSE06": 0.0, "DD-PBE0": -0.03, "HISS": -0.07, "HSE06, relaxed": 0.0}, "barrier_eV": {"r²SCAN": 0.48, "HSE06": 0.41, "DD-PBE0": 0.41, "HISS": 0.45, "HSE06, relaxed": 0.39}, "barrier's_range_across_methods": {"eV": 0.09, "percent_of_their_mean": 20}, "zero-point_change_eV": -0.03, "other_saddles_that_slow_it": [{"over_r²SCAN's_highest_eV": {"r²SCAN": -0.01, "HSE06": 0.0, "DD-PBE0": 0.0, "HISS": 0.01}, "imaginary_wavenumber_cm⁻¹": 28, "zero-point_change_eV": -0.03, "prefactor_THz": {"100 °C": 15.0, "250 °C": 13.0, "400 °C": 13.0}}], "rates": {"100 °C": {"prefactor_THz": 41.0, "log10_of_the_rate_per_second": {"r²SCAN": 6.7, "HSE06": 7.5, "DD-PBE0": 7.4, "HISS": 6.9, "HSE06, relaxed": 7.7}, "range_in_decades": 1.0, "H's_rate_over_D's": 1.1}, "250 °C": {"prefactor_THz": 34.0, "log10_of_the_rate_per_second": {"r²SCAN": 8.4, "HSE06": 9.0, "DD-PBE0": 9.0, "HISS": 8.6, "HSE06, relaxed": 9.2}, "range_in_decades": 0.7, "H's_rate_over_D's": 1.1}, "400 °C": {"prefactor_THz": 31.0, "log10_of_the_rate_per_second": {"r²SCAN": 9.4, "HSE06": 9.9, "DD-PBE0": 9.8, "HISS": 9.6, "HSE06, relaxed": 10.0}, "range_in_decades": 0.6, "H's_rate_over_D's": 1.1}}, "notes": ["Its rates, and H's over D's (in r²SCAN), count the other saddle given too, while the barrier and the prefactor beside them are those of r²SCAN's highest alone. A height over it is from single points at both saddles, as the search left them, with spin tested only at a narrow gap. Relaxed HSE06 takes HSE06's."]}, {"hop": "H moves among the metals", "saddles_on_the_way": 2, "H_moves_Å": [2.37], "film's_change": {"furthest_move": "O by 0.82 Å", "move_over_0.5_Å": "4 O and 1 Zn", "bonds_broken": "4 In–O and 2 Zn–O", "bonds_made": "3 In–O and 2 Zn–O"}, "saddle": {"its_unstable_mode_moves_most": "H", "hydrogen": [{"nearest_O_Å": 2.263, "its_metals": "Zn at 1.90 Å (4 O), In at 2.09 Å (6 O)", "Bader_charge_e": -0.44}], "atoms_within_3.5_Å_of_the_moving_H_xyz": "H 0.00 0.00 0.00; Zn 0.91 0.43 1.62; In -1.98 -0.60 0.30; O -0.48 -0.93 2.01; O 1.06 -1.89 -0.97; O -1.65 0.06 -1.82; In 0.41 -0.30 -2.41; O 1.00 2.20 0.68; O 0.46 1.89 -1.88; O -2.00 1.80 0.68; In 0.25 -2.72 0.84; In -1.54 2.22 -1.33; Si 1.39 2.69 -0.82", "imaginary_wavenumber_cm⁻¹": 188}, "end": {"hydrogen_is": "H on metal", "hydrogen": [{"nearest_O_Å": 2.259, "its_metals": "In at 1.71 Å (4 O), In at 2.21 Å (5 O)", "Bader_charge_e": -0.35}]}, "end_over_the_start_eV": {"r²SCAN": 0.66, "HSE06": 0.6, "DD-PBE0": 0.59, "HISS": 0.57, "HSE06, relaxed": 0.58}, "barrier_eV": {"r²SCAN": 1.02, "HSE06": 1.07, "DD-PBE0": 1.09, "HISS": 1.2, "HSE06, relaxed": 1.06}, "barrier's_range_across_methods": {"eV": 0.17, "percent_of_their_mean": 16}, "zero-point_change_eV": -0.07, "rates": {"100 °C": {"prefactor_THz": 310.0, "log10_of_the_rate_per_second": {"r²SCAN": 0.7, "HSE06": 0.1, "DD-PBE0": -0.2, "HISS": -1.7, "HSE06, relaxed": 0.1}, "range_in_decades": 2.4, "H's_rate_over_D's": 1.4}, "250 °C": {"prefactor_THz": 220.0, "log10_of_the_rate_per_second": {"r²SCAN": 4.5, "HSE06": 4.1, "DD-PBE0": 3.9, "HISS": 2.8, "HSE06, relaxed": 4.1}, "range_in_decades": 1.7, "H's_rate_over_D's": 1.3}, "400 °C": {"prefactor_THz": 180.0, "log10_of_the_rate_per_second": {"r²SCAN": 6.6, "HSE06": 6.3, "DD-PBE0": 6.1, "HISS": 5.3, "HSE06, relaxed": 6.3}, "range_in_decades": 1.3, "H's_rate_over_D's": 1.2}}}]}], "note_on_the_runs": "A run of rough relaxations has up to four, with the time of all and the steps of the longest.", "run_times": ["rough r²SCAN relaxations of a search, in our DFT code, 16 runs (146 atoms): 180 to 966 s each on 4 vCPUs (AMD EPYC, Intel Xeon).", "rough r²SCAN bands, with their saddles and descents, in our DFT code, 81 runs (146 atoms): 128 to 5,136 s each on 4 vCPUs (AMD EPYC, Intel Xeon).", "r²SCAN saddle search and single point, in our DFT code, 6 runs (146 atoms): 293 to 656 s each on 8 vCPUs (Intel Xeon).", "single points in HSE06, DD-PBE0, HISS, with the search for lower states, in our DFT code, 10 runs (146 atoms): 34 to 57 s each on one H100.", "HSE06 saddle search and single point, in our DFT code, 5 runs (146 atoms): 24 to 34 s each on one H100.", "r²SCAN relaxation and single point, in our DFT code, 5 runs (146 atoms): 180 to 338 s each on 8 vCPUs (AMD EPYC, Intel Xeon).", "HSE06 relaxation and single point, in our DFT code, 5 runs (146 atoms): 21 to 28 s each on one H100.", "the whole cell's rough r²SCAN force constants, by finite differences, in our DFT code, 8 runs (146 atoms): 120 to 156 s each on one H100.", "single points in r²SCAN, HSE06, DD-PBE0, HISS, with the search for lower states, in our DFT code, 2 runs (146 atoms): 39 to 50 s each on one H100."]}